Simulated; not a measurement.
{"formula": "LaSnSbO6", "space_group": "P312", "property": "lattice thermal conductivity", "of": {"temperature_K": 600}, "method": {"name": "the phonons' Boltzmann equation with three-phonon, four-phonon and isotope scattering, and wave-like tunnelling between branches, on forces from r²SCAN", "program": "The DFT code, phono3py 4.13 and FourPhonon 1.3, with our own scripts for the force constants", "known_error": "In our test of r²SCAN near 300 K on 44 crystals that are bonded in three dimensions, it lay typically 13% above single crystals' measured values and 50% above polycrystals', and one in ten was off by a factor of 2."}, "notes": ["The crystal is taken as perfectly ordered, and any mixing of its elements on one kind of site, as in a solid solution, would usually lower the conductivity, and greatly if their masses differ widely.", "The conductivity is a mean over directions, for the perfect lattice as it is at 0 K, whether or not that survives to this temperature.", "The force constants were fitted to the forces in 158 randomly displaced supercells, with Born charges found by perturbation theory with r²SCAN.", "The strongest bonds set the cubic forces' share, which says little of a loosely held atom.", "The carriers' medians are weighted by the heat that each mode carries, and that of the free path needn't be the product of the other two. These medians follow whichever modes still carry the heat, so more scattering can raise them.", "Branches are counted from the lowest at each wavevector.", "The phonons' mesh has 1,331 wavevectors, and a listed mode's share of the heat is that of all its equivalent wavevectors together. The modes nearest Γ also stand for the longer waves that the mesh misses, so their shares, and those of the lowest frequencies, depend on the mesh.", "Tunnelling between branches is in the conductivity, and is left out of the shares of the heat and of the medians.", "Wavevectors q are in the reciprocal axes of the conventional cell.", "The values leave out spin–orbit coupling.", "The remaining notes are on the crystal's structure and ground state.", "The gap in r²SCAN is typically 20 to 30% too narrow, by our tests."], "caution": "Some of these results are doubtful; see the notes after them.", "structure": {"cell": {"a": 5.343, "c": 5.206}, "sites": [["La", "1a", 0, 0, 0], ["Sn", "1d", "1/3", "2/3", 0.5], ["Sb", "1f", "2/3", "1/3", 0.5], ["O", "6l", 0.3731, 0.0105, 0.2858]], "relaxed_in": "r²SCAN", "starting_structure": "a calculated one, made by putting other elements into a structure from the Materials Project or the Crystallography Open Database and relaxing it with the learned potential PET-OMat"}, "values": {"conductivity_W_per_m_K": 4.2, "conductivity_by_axis_W_per_m_K": {"a": 4.7, "b": 4.7, "c": 3.2}, "isotopically_pure_conductivity_W_per_m_K": 4.2, "conductivity_in_100_nm_grains_W_per_m_K": 3.3, "conductivity_by_axis_within_one_100_nm_grain_W_per_m_K": {"a": 3.7, "b": 3.7, "c": 2.6}, "frequency_below_which_heat_is_carried_in_100_nm_grains_cm-1": {"50%": 77, "90%": 279}, "percent_of_heat_by_the_lowest_three_branches_in_100_nm_grains": 71, "lattice_thermal_diffusivity_mm2_per_s": 1.6, "isochoric_heat_capacity_MJ_per_m3_K": 2.68, "heat_carriers": {"median_free_path_nm": 14, "median_speed_km_per_s": 2.7, "median_lifetime_ps": 5.2, "percent_of_heat_capacity_that_carries_half_the_heat": 1.7}, "frequency_below_which_heat_is_carried_cm-1": {"50%": 70, "90%": 254}, "percent_of_heat_by_frequency_cm-1": {"0 to 50": 29, "50 to 100": 44, "100 to 150": 9, "150 to 200": 6, "200 to 250": 2, "250 to 300": 4, "300 to 350": 2, "over 350": 4}, "percent_of_heat_by_branch": {"1": 26, "2": 24, "3": 27, "4": 3, "5": 1, "6": 1, "7 to 27": 18}, "modes_that_carry_the_most_heat": [{"branch": 3, "at": "q = (1/11, 0, 0)", "equivalent_wavevectors": 6, "frequency_cm-1": 42, "speed_km_per_s": 6.4, "lifetime_ps": 20, "percent_of_heat": 5.7}, {"branch": 1, "at": "q = (1/11, 0, 1/11)", "equivalent_wavevectors": 12, "frequency_cm-1": 25, "speed_km_per_s": 3.2, "lifetime_ps": 33, "percent_of_heat": 3.9}, {"branch": 3, "at": "q = (1/11, 0, 1/11)", "equivalent_wavevectors": 12, "frequency_cm-1": 51, "speed_km_per_s": 5.9, "lifetime_ps": 8.3, "percent_of_heat": 3.3}, {"branch": 2, "at": "q = (1/11, 0, 1/11)", "equivalent_wavevectors": 12, "frequency_cm-1": 27, "speed_km_per_s": 3.5, "lifetime_ps": 18, "percent_of_heat": 2.5}, {"branch": 3, "at": "q = (0, 0, 1/11)", "equivalent_wavevectors": 2, "frequency_cm-1": 29, "speed_km_per_s": 4.9, "lifetime_ps": 40, "percent_of_heat": 2.2}, {"branch": 3, "at": "q = (1/11, 1/11, 0)", "equivalent_wavevectors": 6, "frequency_cm-1": 72, "speed_km_per_s": 6.1, "lifetime_ps": 10, "percent_of_heat": 1.9}, {"branch": 2, "at": "q = (1/11, 0, 0)", "equivalent_wavevectors": 6, "frequency_cm-1": 24, "speed_km_per_s": 3.7, "lifetime_ps": 17, "percent_of_heat": 1.6}, {"branch": 1, "at": "q = (1/11, 0, 0)", "equivalent_wavevectors": 6, "frequency_cm-1": 17, "speed_km_per_s": 2.5, "lifetime_ps": 35, "percent_of_heat": 1.5}], "heat_capacity_weighted_anharmonic_linewidth_percent_of_frequency": 2.3, "cubic_forces_at_classical_thermal_displacements_percent_of_harmonic": 20, "four_phonon_percent_of_heat_carrying_phonons_scattering": 8, "tunnelling_percent_of_conductivity": 8}, "ground_state": {"method": "r²SCAN", "program": "dft", "energy_above_hull_meV_per_atom": 0, "magnetic_order": "none"}, "notes_on_the_results": {"notes": ["The conductivity would be 8% higher without four-phonon scattering, and 1% higher in the relaxation-time approximation.", "Our own correction for the longest sound waves, which phono3py's mesh samples poorly, gives 9% of the conductivity.", "The grains' walls are taken to scatter every phonon. The conductivity in grains includes 0.33 W/(m K) of tunnelling, which was calculated again with the walls' scattering added to the modes' widths. The values by axis within one grain include tunnelling.", "Tunnelling isn't calculated again for the mean values without four-phonon scattering and with one isotope of each element, but is held at 0.33 W/(m K).", "By the fitted force constants, the lowest optical mode at Γ is 123 cm⁻¹, moving the atoms mostly perpendicular to c, with 70% of its kinetic energy on La and 10% on O; and the lowest mode of the waves that double the cell, at L, is 35 cm⁻¹, moving the atoms mostly perpendicular to c, with 55% of its kinetic energy on La, 18% on Sn, 15% on Sb and 13% on O. Under 40 cm⁻¹ the fit can be off by tens of cm⁻¹, and can hide a weak instability. A mode can be low because its atoms are heavy, so these shares needn't show which atom is held most loosely.", "A separate calculation of its harmonic spectrum, by frozen waves, found no imaginary mode at its own wavevectors."]}, "run_times": {"this_property": ["Drawing of randomly displaced supercells: 2 s on 4 vCPUs (Intel Xeon).", "r²SCAN single point, 160 runs: from 9 s (27 atoms, 2×2×2 k-mesh) to 26 s (36 atoms, 12 k-points) on 4 vCPUs, summing to 46 min.", "r²SCAN single point, 2 runs (45 atoms, 12 k-points): 8 to 9 s each on 16 vCPUs (AMD EPYC).", "r²SCAN DFPT permittivity and Born charges with their ground state (9 atoms, 81 k-points, further k-points of its own for the field's response): 31 s on 4 vCPUs (Intel Xeon Platinum 8259CL).", "phono3py and FourPhonon, phonon Boltzmann transport with three-phonon scattering and randomly sampled four-phonon processes, after a fit of force constants to given forces (9 atoms, 1,331 three-phonon q-points): 4.3 min on 16 vCPUs (AMD EPYC).", "Together these used 4.3 vCPU-hours."]}}